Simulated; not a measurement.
{"formula": "RbKLiAs", "space_group": "R3m", "property": "refractive index and optical absorption", "method": {"name": "r²SCAN+rVV10 by independent particles, moved to HSE06's gap, without excitons, local fields, phonons or spin–orbit coupling", "program": "dft", "known_error": "In our tests on 54 crystals with direct gaps over 1.2 eV, it missed the refractive index measured below the gap by 3% on average, while Abbe numbers were about a quarter too high, and absorption near the edge was often only half the measured."}, "caution": "Some of these results are doubtful; see the notes after them.", "structure": {"cell": {"a": 4.908, "c": 18.186}, "sites": [["Rb", "3a", 0, 0, 0], ["K", "3a", 0, 0, 0.2028], ["Li", "3a", 0, 0, 0.4451], ["As", "3a", 0, 0, 0.7782]], "relaxed_in": "r²SCAN+rVV10", "starting_structure": "a calculated one from the Alexandria database"}, "values": {"refractive_index_at_long_wavelengths": 2.57, "electronic_permittivity": 6.58, "refractive_index_at_589_nm": 3.12, "refractive_index_at_589_nm_by_polarisation": {"across c": 2.8, "along c": 3.68}, "birefringence_at_long_wavelengths": 0.087, "birefringence_at_589_nm": 0.875, "abbe_number": null, "onset_of_direct_absorption_at_1_per_μm_eV": 0.83, "onset_above_band_gap_eV": 0.04, "onset_of_direct_absorption_at_10_per_μm_eV": 2.18, "direct_absorption_at_589_nm_per_μm": 9.1, "efficiency_of_an_ideal_solar_cell_0.5_μm_thick_by_direct_absorption_percent": 24.4}, "ground_state": {"method": "r²SCAN+rVV10", "program": "dft", "energy_above_hull_meV_per_atom": 83, "magnetic_order": "none"}, "notes_on_the_results": {"notes": ["Every transition is moved up by 0.20 eV, which makes the least direct gap 0.79 eV, as in HSE06. That is also its band gap.", "The transition across r²SCAN+rVV10's least direct gap, at Γ, is allowed: its Kane energy 2|p|²/m is 2.16 eV, as a mean over polarisations (3.2 across c and 0.00 along c). That is summed over the 2 transitions within about 0.03 eV of the lowest.", "Some polarisation reaches 1 per μm at 0.81 eV, and at 1.55 eV all of them do, a spread of 0.74 eV. By axis, it is first reached at 0.81 eV across c and 1.55 eV along c.", "Up to 8 eV, the mean ε₂, smoothed by 0.1 eV, has peaks of 12 at 2.6 eV, 8.5 at 3.6 eV, 8.3 at 4.6 eV and 1.6 at 7.7 eV.", "Light of 589 nm lies above the direct gap, so the index there is the real part of a complex one, which we haven't tested and which can change fast with the wavelength. The mean index rises by 0.8032 from 656 to 486 nm, for an Abbe number of 2.6, which doesn't count, since the crystal absorbs at or near those wavelengths.", "Sunlight (AM1.5G) offers 54.9 mA/cm² above the band gap of 0.79 eV, of which a film 500 nm thick on a mirror, with no reflection at its front, absorbs 52.0. With only the radiative loss of a perfect absorber with that gap, a film's efficiency would be 24.4%.", "Spin–orbit coupling, which is left out, narrows the band gap by 0.07 eV, and may move the onsets by as much.", "The onsets share the error of HSE06's gap. In our tests on 27 semiconductors to which it gave under 1 eV, HSE06 missed the measured gap by 0.2 eV on average.", "The remaining notes are on the crystal's structure and ground state.", "The crystal's relaxation moved far from the starting structure.", "At its size, the gap in r²SCAN+rVV10 is typically 20 to 40% too narrow, by our tests, and can be under half the real one."]}, "run_times": {"this_property": ["HSE06 single point with band energies (4 atoms, 196 k-points, bands at 3 k-points): 50 s on 16 vCPUs (Intel Xeon).", "r²SCAN+rVV10 single point with independent-particle optics (4 atoms, 245 k-points, 41 bands, k·p interpolation between the k-points): 22 s on 4 vCPUs (Intel Xeon).", "r²SCAN+rVV10 single point with independent-particle optics (4 atoms, 245 k-points, 1 k-point for the optics, 8 empty bands): 18 s on 4 vCPUs (Intel Xeon).", "Together these used 16 vCPU-minutes."]}}